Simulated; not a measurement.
{"formula": "MgZr3Fe8", "space_group": "R3m", "property": "Bader charges", "method": {"name": "r²SCAN, with Bader's analysis of the density", "program": "our DFT code", "known_error": "In our tests on over 100 crystals, our DFT code's and VASP's mean charges of an element differed by 0.01 e in the median, and by about 0.3 e at most, in perchlorates, where our DFT code's match a calculation with all the electrons."}, "notes": ["Sites are numbered by element in the order of the structure's list, and are given only where an element's atoms differ by 0.05 e or more.", "A Bader charge is not an oxidation state: in a salt it's usually smaller, and in an alloy it also counts how the atoms share the space.", "Our own script averages the atoms' charges, and gives any maximum of the density on a bond between two like atoms of a non-metal or metalloid to those atoms.", "Electrons between the atoms, as in an electride, count as an atom's unless the density has a maximum there.", "The remaining notes are on the crystal's structure and ground state.", "r²SCAN puts the magnetic metals Cr, Fe and Co too low in energy beside many of their compounds, so one that has been made can seem unstable, most of all where that element is among its competing phases.", "r²SCAN can give a metal moments that are too large, or that the real one lacks, and can choose the wrong order."], "structure": {"cell": {"a": 4.983, "c": 24.427}, "sites": [["Mg", "3a", 0, 0, 0], ["Zr", "3a", 0, 0, 0.123], ["Zr", "3a", 0, 0, 0.5007], ["Zr", "3a", 0, 0, 0.6276], ["Fe", "3a", 0, 0, 0.3135], ["Fe", "3a", 0, 0, 0.8134], ["Fe", "9b", 0.1657, 0.8343, 0.3966], ["Fe", "9b", 0.1667, 0.8333, 0.8967]], "relaxed_in": "r²SCAN", "starting_structure": "a calculated one from the Alexandria database"}, "values": {"mean_charges_e": {"Mg": 1.55, "Zr": 1.31, "Fe": -0.69}, "charges_of_unlike_sites_e": {"Zr1": 1.32, "Zr2": 1.34, "Zr3": 1.27, "Fe1": -0.73, "Fe2": -0.63, "Fe3": -0.71, "Fe4": -0.66}, "mean_basin_volumes_Å3": {"Mg": 5.7, "Zr": 14.7, "Fe": 15.7}}, "ground_state": {"method": "r²SCAN", "program": "our DFT code", "energy_above_hull_meV_per_atom": 27, "magnetic_order": "ferrimagnetic"}, "run_times": {"this_property": ["Our DFT code, r²SCAN single point with Bader charges (12 atoms, 512 k-points, spin-polarised): 68 s on 16 vCPUs (AMD EPYC)."]}}